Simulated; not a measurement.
{"formula": "Re2P", "space_group": "Pnma", "property": "relaxed structure and ground state", "method": {"name": "MS2", "program": "VASP 6.6.1", "in_general": "The crystal is relaxed with density functional theory in VASP, a plane-wave PAW code, using MS2, a meta-GGA functional, with spin. DFT starts from a learned potential's guess (PET-MAD or PET-OMat) where that lies near the starting structure, and from the starting structure too where the guess goes far. A few collinear magnetic orders are tried wherever a moment survives, and the relaxation keeps the starting symmetry unless such an order lowers it. All this is at 0 K, for perfectly ordered crystals, without zero-point energy, spin–orbit coupling, a Hubbard U or long-range dispersion forces. VASP gives the energies, forces and stresses, and our own optimiser moves the atoms and the cell, with the stress corrected for the finite cutoff. In our tests, runs on one structure settled in states up to 0.17 eV per atom apart, and volumes were up to 8% too small."}, "structure": {"cell": {"a": 5.515, "b": 2.925, "c": 10.005}, "sites": [["Re", "4c", 0.1463, 0.25, 0.2134], ["Re", "4c", 0.1734, 0.25, 0.9351], ["P", "4c", 0.0972, 0.25, 0.6015]], "relaxed_in": "MS2", "starting_structure": "a measured one from the Crystallography Open Database", "before_relaxation": {"space_group": "Pnma", "cell": {"a": 5.54, "b": 2.939, "c": 10.04}, "sites": [["Re", "4c", 0.148, 0.25, 0.215], ["Re", "4c", 0.1705, 0.25, 0.9345], ["P", "4c", 0.105, 0.25, 0.61]]}}, "values": {"volume_Å3_per_atom": 13.45, "density_g_per_cm3": 16.6, "formation_energy_eV_per_atom": -0.256, "band_gap_eV": 0.0, "magnetic_order": "none"}, "measured": ["Measured at an unlisted temperature: a = 5.540 Å, b = 2.939 Å and c = 10.040 Å (Wyckoff, Crystal Structures, volume 1, 1963; COD 9009204). The relaxed volume is 1.3% smaller. In the measured cell, the relaxed fractional coordinates put every atom within 0.10 Å of its measured place."], "notes_on_the_results": {"notes": ["Relaxed Re₂P: space group Pnma, 12 atoms in the primitive cell, 13.45 Å³ per atom, 16.60 g/cm³", "Neighbours: Re1 has 4 P (2 at 2.32 and 2 at 2.72 Å, the nearest two 78° apart) and 9 Re at 2.73 to 2.92 Å. Re2 has 3 P (1 at 2.37 and 2 at 2.55 Å) and 9 Re at 2.73 to 2.92 Å [1 more P at 3.20 Å]. P has 7 Re at 2.32 to 2.72 Å and 2 P at 2.72 Å.", "Formation energy: −0.256 eV per atom, from hcp Re (space group P6_3/mmc) and black P (space group Cmce; measured enthalpies usually start from red P or else from white P, which lies higher).", "Magnetism: no moments. No lower state came from starting with parallel spins.", "Band gap (MS2): none, so it is a metal. The density of states at the Fermi level, averaged over about 0.1 eV, is 0.43 per eV per atom."]}, "run_times": {"this_calculation": ["VASP, MS2 single point, 3 runs (12 atoms, light settings): from 2.6 min (162 k-points) to 30 min (162 k-points, spin-polarised) on 4 vCPUs (AMD EPYC), summing to 35 min.", "VASP, MS2 single point (12 atoms, 300 k-points): 2.8 min on 16 vCPUs (Intel Xeon).", "The learned potential PET-OMat, finite-difference Hessian to precondition DFT's relaxation, 2 runs (12 atoms): 8 to 14 s each on 4 vCPUs (AMD EPYC).", "VASP, MS2 relaxation, 2 runs (12 atoms): 9.2 min (112 k-points, 4 steps) and 11 min (300 k-points, 3 steps) on 16 vCPUs (AMD EPYC).", "VASP, MS2 single point with band energies (12 atoms, 270 k-points, bands at 150 k-points): 5.9 min on 16 vCPUs (AMD EPYC).", "Together these used 10 vCPU-hours."]}}